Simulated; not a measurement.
{"formula": "La3Al2I2", "space_group": "C2/m", "property": "Bader charges", "method": {"name": "r²SCAN+rVV10, with Bader's analysis of the density", "program": "our DFT code", "known_error": "In our tests on over 100 crystals, our DFT code's and VASP's mean charges of an element differed by 0.01 e in the median, and by about 0.3 e at most, in perchlorates, where our DFT code's match a calculation with all the electrons."}, "notes": ["Sites are numbered by element in the order of the structure's list, and are given only where an element's atoms differ by 0.05 e or more.", "A Bader charge is not an oxidation state: in a salt it's usually smaller, and in an alloy it also counts how the atoms share the space.", "Our own script averages the atoms' charges, and gives any maximum of the density on a bond between two like atoms of a non-metal or metalloid to those atoms.", "Electrons between the atoms, as in an electride, count as an atom's unless the density has a maximum there.", "The values leave out spin–orbit coupling.", "The remaining notes are on the crystal's structure and ground state.", "r²SCAN+rVV10 can give a metal moments that are too large, or that the real one lacks, and can choose the wrong order."], "caution": "The crystal's structure or ground state is in some doubt; see the notes after the results.", "structure": {"cell": {"a": 19.842, "b": 4.328, "c": 12.417, "beta": 121.52}, "sites": [["La", "4i", 0.0337, 0, 0.1916], ["La", "4i", 0.2544, 0, 0.6975], ["La", "4i", 0.3315, 0, 0.1085], ["Al", "4i", 0.1587, 0, 0.0857], ["Al", "4i", 0.4267, 0, 0.9659], ["I", "4i", 0.076, 0, 0.6678], ["I", "4i", 0.3588, 0, 0.5582]], "relaxed_in": "r²SCAN+rVV10", "starting_structure": "a measured one from the Crystallography Open Database"}, "values": {"mean_charges_e": {"La": 1.24, "Al": -1.08, "I": -0.78}, "charges_of_unlike_sites_e": {"La1": 1.3, "La2": 1.31, "La3": 1.11, "Al1": -1.14, "Al2": -1.02}, "mean_basin_volumes_Å3": {"La": 27.3, "Al": 28.1, "I": 44.5}}, "ground_state": {"method": "r²SCAN+rVV10", "program": "our DFT code", "energy_above_hull_meV_per_atom": 16, "magnetic_order": "ferromagnetic", "kind_of_order_is_decided_in_this_method": false}, "notes_on_the_results": {"notes": ["The remaining notes are on the crystal's structure and ground state.", "The magnetic order is undecided, since the lowest states are too close to rank with confidence."]}, "run_times": {"this_property": ["Our DFT code, r²SCAN+rVV10 single point with Bader charges (14 atoms, 288 k-points, spin-polarised): 2.6 min on 16 vCPUs (AMD EPYC)."]}}